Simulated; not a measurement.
{"formula": "Li2TlAsBr6", "space_group": "R-3", "property": "band gap", "method": {"name": "HSE06, without phonons or spin–orbit coupling, but for the values that name the coupling", "program": "dft", "known_error": "In our tests on ten halides of Tl or Pb, HSE06 without spin–orbit coupling missed the measured gap by 0.3 eV on average, either way."}, "notes": ["The change that spin–orbit coupling makes to the gap is from HSE06 made self-consistent with it.", "In our tests on five halides of Tl or Pb, HSE06's gap with the coupling was 0.4 to 1.0 eV narrower than the measured one.", "Coordinates of k are in the reciprocal axes of the conventional cell."], "values": {"band_gap_eV": 2.96, "gap_type": "indirect", "valence_top_at": "Γ", "conduction_bottom_at": "zone-boundary point k = (0, 0.5, 1)", "least_direct_gap_eV": 3.08, "least_direct_gap_at": "Γ", "band_gap_with_spin_orbit_eV": 2.73, "gap_type_with_spin_orbit": "direct, or nearly so", "least_direct_gap_with_spin_orbit_eV": 2.73}, "structure": {"cell": {"a": 6.706, "c": 23.066}, "sites": [["Li", "6c", 0, 0, 0.1683], ["Tl", "3a", 0, 0, 0], ["As", "3b", 0, 0, 0.5], ["Br", "18f", 0.0067, 0.3279, 0.4342]], "relaxed_in": "r²SCAN+rVV10", "starting_structure": "a calculated one from the Alexandria database"}, "ground_state": {"method": "r²SCAN+rVV10", "program": "dft", "energy_above_hull_meV_per_atom": 38, "band_gap_eV": 2.53, "band_gap_with_spin_orbit_eV": 2.3, "magnetic_order": "none"}, "run_times": {"this_property": ["HSE06 single point, 2 runs (10 atoms): 6 s (16 k-points) and 10 s (36 k-points) on 16 vCPUs (Intel Xeon).", "HSE06+SOC single point (10 atoms, 16 k-points): 36 s on 16 vCPUs (Intel Xeon).", "Together these used 14 vCPU-minutes."]}}